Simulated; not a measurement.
{"formula": "VNi12Zn3", "space_group": "P4/mmm", "property": "Bader charges", "method": {"name": "r²SCAN, with Bader's analysis of the density", "program": "our DFT code", "known_error": "In our tests on over 100 crystals, our DFT code's and VASP's mean charges of an element differed by 0.01 e in the median, and by about 0.3 e at most, in perchlorates, where our DFT code's match a calculation with all the electrons."}, "notes": ["Sites are numbered by element in the order of the structure's list, and are given only where an element's atoms differ by 0.05 e or more.", "A Bader charge is not an oxidation state: in a salt it's usually smaller, and in an alloy it also counts how the atoms share the space.", "Our own script averages the atoms' charges, and gives any maximum of the density on a bond between two like atoms of a non-metal or metalloid to those atoms.", "Electrons between the atoms, as in an electride, count as an atom's unless the density has a maximum there.", "The remaining notes are on the crystal's structure and ground state.", "r²SCAN can give a metal moments that are too large, or that the real one lacks, and can choose the wrong order."], "values": {"mean_charges_e": {"V": 1.17, "Ni": -0.18, "Zn": 0.31}, "charges_of_unlike_sites_e": {"Ni1": -0.35, "Ni2": -0.11, "Ni3": -0.1, "Ni4": -0.26, "Ni5": -0.1}, "mean_basin_volumes_Å3": {"V": 8.9, "Ni": 11.3, "Zn": 10.5}}, "structure": {"cell": {"a": 3.528, "c": 14.087}, "sites": [["V", "1a", 0, 0, 0], ["Ni", "1c", 0.5, 0.5, 0], ["Ni", "1d", 0.5, 0.5, 0.5], ["Ni", "2h", 0.5, 0.5, 0.2485], ["Ni", "4i", 0, 0.5, 0.1217], ["Ni", "4i", 0, 0.5, 0.3741], ["Zn", "1b", 0, 0, 0.5], ["Zn", "2g", 0, 0, 0.2495]], "relaxed_in": "r²SCAN", "starting_structure": "a calculated one from the Alexandria database"}, "ground_state": {"method": "r²SCAN", "program": "our DFT code", "energy_above_hull_meV_per_atom": 11, "magnetic_order": "ferrimagnetic"}, "run_times": {"this_property": ["Our DFT code, r²SCAN single point with Bader charges (16 atoms, 1,176 k-points, spin-polarised): 59 s on 16 vCPUs (AMD EPYC)."]}}